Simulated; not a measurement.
{"property": "hyperfine couplings of a paramagnetic defect, as ESR and ENDOR would see them", "host": "wurtzite GaN", "formula": "GaN", "defect": "a vacancy of N", "symbol": "v_N", "charge": 2, "spin_S": "1/2", "method": "Every coupling is calculated by DFT, and not measured, in the plane-wave PAW program VASP 6.6.1 (a patched build), with the tensors as in Szász, Hornos, Marsman and Gali (Phys. Rev. B 88, 075202). Each is under its method's name: the screened hybrid HSE06; DD-PBE0, an unscreened hybrid with a share of 1/ε∞ = 0.184 of exact exchange (with ε∞ from r²SCAN in our DFT code); the meta-GGA r²SCAN; or the GGA PBEsol. With less exact exchange a trapped carrier tends to spread further. The cell has 156 sites, on r²SCAN's lattice from our DFT code, with the Γ point alone, a cutoff of 405 eV and the PAW files Ga_d_GW and N. The starting structure and the spin came from an earlier search over sites, shapes and spins, in r²SCAN and HSE06 in our DFT code. HSE06 relaxed it at that spin, aiming at forces under 0.05 eV/Å. Each method was then made self-consistent at that one structure and spin, from HSE06's orbitals. To show the one k-point's error, which is probably smaller in the hybrids, PBEsol was also run on a 2×2×2 Monkhorst–Pack mesh. The contact term includes VASP's perturbative term for the core's polarisation at N, which VASP finds with a GGA's potential in every method. It leaves out the frozen core's polarisation at Ga. The calculation is scalar-relativistic, with no spin–orbit coupling, and so has no g shift and no orbital term. It has no vibrations either. Nuclear spins, moments and abundances are from EasySpin's table, after Stone (IAEA INDC(NDS)-0658 and 0650).", "lab_check": "For nuclei other than transition-metal guests' own, the method passed its check against 73 measured couplings of 45 centres: HSE06's median error in a coupling's size was 7%, with 65 within 30%. DD-PBE0's was 7%, r²SCAN's 10% and PBEsol's 19%. HSE06's median error in 16 measured quadrupole couplings' sizes was 8%, and 58 of 71 centres had the point group of their source's model. Signs weren't checked, and many of the measured values were read from abstracts or from others' tables. Another 8 measured centres have no finished calculation.", "known_error": "In tests in HSE06 on a few centres, the largest coupling of the atom with the most spin changed by up to 7% in a cell twice as large (5 centres, in SiC, AlN, Si₃N₄ and HfO₂), by up to 3% with a higher cutoff and finer grids (9 centres), and by under 1% when relaxed further (10). In the first two of those tests, weaker couplings changed by up to 11% and 6%. All of those were at the Γ point. For five more centres in smaller cells of InGaZnO₄, In₂O₃ and ZnO, three of them at a mean-value point, the higher cutoff and finer grids changed none by over 4%. In narrower gaps the spin reaches further, and the errors are larger: for Se⁺ in Si, in PBEsol, 512 sites on a mesh changed the nearest Si's coupling by about 20%, and a weaker one by over a factor of two. Each PAW file was tested on a few small radicals or free ions, against all-electron X2C in PySCF in the same functional, with the coupling's operator by our own code. Each isotope below has VASP's error in a for the worst test with s-like spin, and for the worst with pure p or d spin, whose a comes from polarisation alone, where there was such a test. Those errors are percentages of the all-electron HSE06 value, and a positive one lies on the side away from zero. With p or d spin, much of r²SCAN's and PBEsol's difference from HSE06 in a is this error in the core's treatment, so b and the atoms' spins compare the functionals more fairly. The field gradients weren't tested in that way. Quadrupole couplings of B, Zn, Ga, Ge and In may be somewhat off. Searching 61 defects again, with three times the random moves, found a lower state at 7 of their 183 stable charges (4%).", "definitions": "Couplings are for H = S·A·I, with the state's whole spin S, and include the sign of the isotope's magnetic moment. The isotropic part a is the contact term. The axial part b is half of the dipolar principal value of largest size, so an axial tensor has a + 2b along its axis and a − b across it. At g = 2, 28.0 MHz splits a line by 1 mT. Vzz is the electric field gradient's principal value of largest size, and η is |Vxx − Vyy|/|Vzz|. In the methods other than HSE06, b and Vzz are from the principal values whose axes lie nearest to HSE06's. An atom's spin is the net spin, in electrons, of all the space that is nearer to it than to any other atom, so a vacancy's is shared among its neighbours. The parts by angular momentum are those within its PAW sphere, which misses much of a diffuse orbital and can take in some of a neighbour's. Places are in Å from the defect's middle. They and the axes are in the Cartesian frame of the primitive cell below. A small v is a vacancy.", "notes": ["In the search this charge was never the lowest, at any Fermi level in the gap, so it would be seen only out of equilibrium, as after light or irradiation."], "structure_in_HSE06": {"in_words": "A 4-fold site of N is empty.", "atoms_as_element_x_y_z_spin": ["Ga 0.00 2.03 0.71 0.16", "Ga 1.76 -1.02 0.71 0.16", "Ga -1.76 -1.02 0.71 0.16", "Ga 0.00 0.00 -2.24 0.12"]}, "spin_on_all_atoms_by_element": {"HSE06": {"Ga": 0.66, "N": 0.34}, "DD-PBE0": {"Ga": 0.65, "N": 0.35}, "r²SCAN": {"Ga": 0.63, "N": 0.37}, "PBEsol": {"Ga": 0.63, "N": 0.37}, "PBEsol on the mesh": {"Ga": 0.6, "N": 0.4}}, "isotopes": {"⁶⁹Ga": {"I": "3/2", "γ/2π_MHz/T": 10.248, "Q_barn": 0.171, "natural_abundance_percent": 60.108, "tests_on_radicals": {"with s-like spin": {"all_electron_a_in_HSE06_MHz": 1783, "VASP's_error_percent": {"HSE06": -1, "r²SCAN": -3, "PBEsol": 0}}, "with pure p spin": {"all_electron_a_in_HSE06_MHz": -310, "VASP's_error_percent": {"HSE06": 22, "r²SCAN": 31, "PBEsol": 5}}, "VASP's_error_in_b_in_HSE06_percent": -2}}, "¹⁴N": {"I": "1", "γ/2π_MHz/T": 3.078, "Q_barn": 0.02044, "natural_abundance_percent": 99.632, "tests_on_radicals": {"with s-like spin": {"all_electron_a_in_HSE06_MHz": 127, "VASP's_error_percent": {"HSE06": 2, "r²SCAN": 13, "PBEsol": 5}}, "with pure p spin": {"all_electron_a_in_HSE06_MHz": 26.2, "VASP's_error_percent": {"HSE06": 6, "r²SCAN": 67, "PBEsol": 22}}, "VASP's_error_in_b_in_HSE06_percent": 3}}}, "about_the_shells": "No symmetry was imposed on the runs. The approximate point group has those of the crystal's operations that keep the nearby atoms within 0.07 Å (0.2 Å in a flexible network, if its bonds match), and the main spins and their couplings within 15%, in HSE06 or on a mesh if one was run. Spins and tensors are averaged over it, since the supercell and its k-point often have less symmetry than the defect. Where they split like nuclei by more than that, the group found is too low. A shell is the nuclei of one element that lie about as far from the defect's middle and whose principal values match within about 5% of the largest, by symmetry or by chance. Its values are their mean, and its place, neighbours and axis are those of one of them. Only the defect's own atoms, those with the most spin and the most strongly coupled are given, and none that lies nearly as close to the defect's image in the next cell. The values are for one frozen structure, whose spin can be gathered on fewer atoms than ESR finds. A real centre that hops or tunnels between like distortions shows their average, and one on another of the host's sites may differ.", "approximate_point_group": "C3v", "shells": [{"nucleus": "⁶⁹Ga", "count": 3, "role": "the one with the most spin in HSE06", "place_Å": "1.76 -1.02 0.71", "neighbours": "3 N at 1.89 to 1.90 Å", "spin_on_each_atom": {"HSE06": 0.164, "DD-PBE0": 0.16, "r²SCAN": 0.154, "PBEsol": 0.148, "PBEsol on the mesh": 0.149}, "spin_in_its_sphere_in_HSE06": {"s": 0.005, "p": 0.039, "d": 0.007}, "isotropic_a_MHz": {"PBEsol": 97.2, "PBEsol on the mesh": 77.2}, "axial_b_MHz": {"HSE06": 27.5, "DD-PBE0": 27.5, "r²SCAN": 27.8, "PBEsol": 26.5, "PBEsol on the mesh": 27.7}, "principal_values_in_HSE06_MHz": [123, 40.8, 40.6], "axis_of_b_in_HSE06": "0.82 -0.47 0.31", "quadrupole_coupling_eQVzz/h_MHz": {"HSE06": 84.0, "DD-PBE0": 83.4, "r²SCAN": 80.8, "PBEsol": 80.6, "PBEsol on the mesh": 79.3}, "η_in_HSE06": 0.04}, {"nucleus": "⁶⁹Ga", "count": 1, "caution": "Some of these results are doubtful; see the notes after them.", "place_Å": "0.00 0.00 -2.24", "from_the_nearest_atom_with_the_most_spin_Å": 3.58, "neighbours": "3 N at 1.88 Å", "spin_on_each_atom": {"HSE06": 0.118, "DD-PBE0": 0.116, "r²SCAN": 0.109, "PBEsol": 0.109, "PBEsol on the mesh": 0.111}, "spin_in_its_sphere_in_HSE06": {"p": 0.024, "d": 0.006}, "isotropic_a_MHz": {"PBEsol": 12.0, "PBEsol on the mesh": 5.62}, "axial_b_MHz": {"HSE06": 18.1, "DD-PBE0": 18.2, "r²SCAN": 18.0, "PBEsol": 18.0, "PBEsol on the mesh": 18.9}, "principal_values_in_HSE06_MHz": [-31.7, -31.7, 22.5], "axis_of_b_in_HSE06": "0.00 0.00 1.00", "quadrupole_coupling_eQVzz/h_MHz": {"HSE06": 93.3, "DD-PBE0": 92.6, "r²SCAN": 90.5, "PBEsol": 89.5, "PBEsol on the mesh": 88.7}, "η_in_HSE06": 0.0, "notes_on_the_results": {"caution": ["Between the one k-point and the mesh, PBEsol differs by over a third in this shell's largest hyperfine coupling, so every method is rough there."]}}, {"nucleus": "⁶⁹Ga", "count": 1, "caution": "Some of these results are doubtful; see the notes after them.", "place_Å": "0.00 0.00 3.24", "from_the_nearest_atom_with_the_most_spin_Å": 3.25, "neighbours": "4 N at 1.94 to 1.95 Å", "spin_on_each_atom": {"HSE06": 0.003, "DD-PBE0": 0.003, "r²SCAN": 0.002, "PBEsol": 0.004, "PBEsol on the mesh": 0.005}, "spin_in_its_sphere_in_HSE06": {"s": 0.001, "p": -0.001}, "isotropic_a_MHz": {"HSE06": 24.3, "DD-PBE0": 24.6, "r²SCAN": 24.8, "PBEsol": 22.8, "PBEsol on the mesh": 48.0}, "axial_b_MHz": {"HSE06": 0.83, "DD-PBE0": 0.87, "r²SCAN": 0.86, "PBEsol": 1.07, "PBEsol on the mesh": 0.91}, "principal_values_in_HSE06_MHz": [25.9, 23.5, 23.5], "axis_of_b_in_HSE06": "0.00 0.00 1.00", "quadrupole_coupling_eQVzz/h_MHz": {"HSE06": -4.86, "DD-PBE0": -4.77, "r²SCAN": -4.44, "PBEsol": -4.38, "PBEsol on the mesh": -4.18}, "η_in_HSE06": 0.0, "notes_on_the_results": {"caution": ["Between the one k-point and the mesh, PBEsol differs by over a third in this shell's largest hyperfine coupling, so every method is rough there."]}}, {"nucleus": "⁶⁹Ga", "count": 6, "caution": "Some of these results are doubtful; see the notes after them.", "place_Å": "4.81 -0.92 0.64", "from_the_nearest_atom_with_the_most_spin_Å": 3.05, "neighbours": "4 N at 1.93 to 1.98 Å", "spin_on_each_atom": {"HSE06": 0.003, "DD-PBE0": 0.004, "r²SCAN": 0.004, "PBEsol": 0.004, "PBEsol on the mesh": 0.003}, "spin_in_its_sphere_in_HSE06": {"s": 0.001, "p": 0.002, "d": 0.001}, "isotropic_a_MHz": {"HSE06": 20.3, "DD-PBE0": 21.7, "r²SCAN": 22.9, "PBEsol": 27.4, "PBEsol on the mesh": 9.63}, "axial_b_MHz": {"HSE06": 1.4, "DD-PBE0": 1.44, "r²SCAN": 1.55, "PBEsol": 1.47, "PBEsol on the mesh": 1.6}, "principal_values_in_HSE06_MHz": [23.1, 19.1, 18.8], "axis_of_b_in_HSE06": "0.73 -0.57 0.37", "quadrupole_coupling_eQVzz/h_MHz": {"HSE06": 12.7, "DD-PBE0": 12.7, "r²SCAN": 12.5, "PBEsol": 12.5, "PBEsol on the mesh": 12.1}, "η_in_HSE06": 0.46, "notes_on_the_results": {"caution": ["Between the one k-point and the mesh, PBEsol differs by over a third in this shell's largest hyperfine coupling, so every method is rough there."]}}, {"nucleus": "⁶⁹Ga", "count": 3, "caution": "Some of these results are doubtful; see the notes after them.", "place_Å": "1.61 -0.93 -4.59", "from_the_nearest_atom_with_the_most_spin_Å": 5.3, "neighbours": "4 N at 1.93 to 2.00 Å", "spin_on_each_atom": {"HSE06": 0.003, "DD-PBE0": 0.003, "r²SCAN": 0.003, "PBEsol": 0.004, "PBEsol on the mesh": 0.003}, "spin_in_its_sphere_in_HSE06": {"s": 0.001, "p": 0.001, "d": 0.001}, "isotropic_a_MHz": {"HSE06": 17.7, "DD-PBE0": 19.2, "r²SCAN": 20.6, "PBEsol": 25.6, "PBEsol on the mesh": 6.2}, "axial_b_MHz": {"HSE06": 1.2, "DD-PBE0": 1.24, "r²SCAN": 1.33, "PBEsol": 1.26, "PBEsol on the mesh": 1.45}, "principal_values_in_HSE06_MHz": [20.1, 16.6, 16.5], "axis_of_b_in_HSE06": "0.15 -0.08 0.99", "quadrupole_coupling_eQVzz/h_MHz": {"HSE06": 17.3, "DD-PBE0": 17.2, "r²SCAN": 17.0, "PBEsol": 16.7, "PBEsol on the mesh": 16.4}, "η_in_HSE06": 0.39, "notes_on_the_results": {"caution": ["Between the one k-point and the mesh, PBEsol differs by over a third in this shell's largest hyperfine coupling, so every method is rough there."]}}, {"nucleus": "¹⁴N", "count": 3, "place_Å": "1.59 -0.92 2.59", "from_the_nearest_atom_with_the_most_spin_Å": 1.9, "neighbours": "4 Ga at 1.90 to 1.97 Å", "spin_on_each_atom": {"HSE06": 0.027, "DD-PBE0": 0.027, "r²SCAN": 0.029, "PBEsol": 0.027, "PBEsol on the mesh": 0.028}, "spin_in_its_sphere_in_HSE06": {"s": 0.002, "p": 0.017}, "isotropic_a_MHz": {"PBEsol": 4.45, "PBEsol on the mesh": 2.25}, "core's_part_of_a_in_HSE06_MHz": -1.28, "axial_b_MHz": {"HSE06": 1.43, "DD-PBE0": 1.44, "r²SCAN": 1.56, "PBEsol": 1.32, "PBEsol on the mesh": 1.44}, "principal_values_in_HSE06_MHz": [7.45, 3.17, 3.13], "axis_of_b_in_HSE06": "0.47 -0.27 0.84", "quadrupole_coupling_eQVzz/h_MHz": {"HSE06": 0.67, "DD-PBE0": 0.67, "r²SCAN": 0.67, "PBEsol": 0.63, "PBEsol on the mesh": 0.58}, "η_in_HSE06": 0.54}, {"nucleus": "¹⁴N", "count": 6, "place_Å": "3.18 0.01 -0.01", "from_the_nearest_atom_with_the_most_spin_Å": 1.89, "neighbours": "4 Ga at 1.89 to 1.98 Å", "spin_on_each_atom": {"HSE06": 0.025, "DD-PBE0": 0.025, "r²SCAN": 0.026, "PBEsol": 0.025, "PBEsol on the mesh": 0.027}, "spin_in_its_sphere_in_HSE06": {"s": 0.002, "p": 0.016}, "isotropic_a_MHz": {"PBEsol on the mesh": 1.51}, "core's_part_of_a_in_HSE06_MHz": -1.15, "axial_b_MHz": {"HSE06": 1.29, "DD-PBE0": 1.3, "r²SCAN": 1.41, "PBEsol": 1.23, "PBEsol on the mesh": 1.38}, "principal_values_in_HSE06_MHz": [6.27, 2.43, 2.4], "axis_of_b_in_HSE06": "1.00 -0.03 -0.04", "quadrupole_coupling_eQVzz/h_MHz": {"HSE06": 0.61, "DD-PBE0": 0.61, "r²SCAN": 0.62, "PBEsol": 0.58, "PBEsol on the mesh": 0.55}, "η_in_HSE06": 0.58}, {"nucleus": "¹⁴N", "count": 3, "place_Å": "0.00 1.85 -2.59", "from_the_nearest_atom_with_the_most_spin_Å": 3.3, "neighbours": "4 Ga at 1.88 to 2.00 Å", "spin_on_each_atom": {"HSE06": 0.021, "DD-PBE0": 0.021, "r²SCAN": 0.022, "PBEsol": 0.021, "PBEsol on the mesh": 0.022}, "spin_in_its_sphere_in_HSE06": {"s": 0.001, "p": 0.014}, "isotropic_a_MHz": {"HSE06": 3.11, "DD-PBE0": 3.06, "r²SCAN": 3.72, "PBEsol": 3.22, "PBEsol on the mesh": 1.43}, "core's_part_of_a_in_HSE06_MHz": -0.99, "axial_b_MHz": {"HSE06": 1.11, "DD-PBE0": 1.12, "r²SCAN": 1.23, "PBEsol": 1.05, "PBEsol on the mesh": 1.15}, "principal_values_in_HSE06_MHz": [5.33, 2.0, 1.99], "axis_of_b_in_HSE06": "0.00 -0.60 0.80", "quadrupole_coupling_eQVzz/h_MHz": {"HSE06": 0.64, "DD-PBE0": 0.63, "r²SCAN": 0.65, "PBEsol": 0.6, "PBEsol on the mesh": 0.56}, "η_in_HSE06": 0.67}], "agreement_between_methods": {"about": "Each is against HSE06. The overlap is 1 − Σ|s − s′|/Σ(|s| + |s′|) over all atoms, and is 1 where their spins are the same. The counts and the mean are over the shells above that have a principal value of 5 MHz or more in HSE06, and the mean is of the changes' sizes, in the principal value whose axis lies nearest to that of HSE06's largest.", "DD-PBE0": {"overlap_of_the_atoms'_spins": 0.99, "shells_with_the_same_sign_of_a": "8 of 8", "same_strongest_shell": true, "mean_change_in_the_largest_principal_value_percent": 4}, "r²SCAN": {"overlap_of_the_atoms'_spins": 0.96, "shells_with_the_same_sign_of_a": "8 of 8", "same_strongest_shell": true, "mean_change_in_the_largest_principal_value_percent": 13}, "PBEsol": {"overlap_of_the_atoms'_spins": 0.94, "shells_with_the_same_sign_of_a": "7 of 8", "same_strongest_shell": true, "mean_change_in_the_largest_principal_value_percent": 23}}, "host_crystal": {"space_group": "P6_3mc", "primitive_cell_Å": ["3.1839 0.0000 0.0000", "-1.5920 2.7574 0.0000", "0.0000 0.0000 5.1846"], "supercell_matrix": [[3, -1, 1], [-2, -3, 2], [1, -2, -2]], "nearest_image_Å": 12.6}, "run_times": ["a rough start in PBEsol or PBEsol+U, an HSE06 relaxation, and the couplings in HSE06 and then in the three other methods, and in PBEsol on a mesh, in VASP (155 atoms): 7,353 s on 32 vCPUs (AMD EPYC)."]}